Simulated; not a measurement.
{"formula": "ZrTiTe4", "space_group": "C2/m", "property": "Bader charges", "method": {"name": "r²SCAN+rVV10, with Bader's analysis of the density", "program": "our DFT code", "known_error": "In our tests on over 100 crystals, our DFT code's and VASP's mean charges of an element differed by 0.01 e in the median, and by about 0.3 e at most, in perchlorates, where our DFT code's match a calculation with all the electrons."}, "notes": ["A Bader charge is not an oxidation state: in a salt it's usually smaller, and in an alloy it also counts how the atoms share the space.", "Our own script averages the atoms' charges, and gives any maximum of the density on a bond between two like atoms of a non-metal or metalloid to those atoms.", "Electrons between the atoms, as in an electride, count as an atom's unless the density has a maximum there.", "The values leave out spin–orbit coupling."], "values": {"mean_charges_e": {"Zr": 1.73, "Ti": 1.5, "Te": -0.81}, "mean_basin_volumes_Å3": {"Zr": 14.8, "Ti": 11.2, "Te": 37.2}}, "structure": {"cell": {"a": 14.926, "b": 3.884, "c": 6.754, "beta": 116.72}, "sites": [["Zr", "2a", 0, 0, 0], ["Ti", "2d", 0, 0.5, 0.5], ["Te", "4i", 0.1282, 0, 0.7842], ["Te", "4i", 0.3683, 0, 0.6917]], "relaxed_in": "r²SCAN+rVV10", "starting_structure": "a calculated one from the Alexandria database"}, "ground_state": {"method": "r²SCAN+rVV10", "program": "our DFT code", "energy_above_hull_meV_per_atom": 15, "magnetic_order": "none"}, "run_times": {"this_property": ["Our DFT code, r²SCAN+rVV10 single point with Bader charges (6 atoms, 512 k-points): 13 s on 16 vCPUs (AMD EPYC)."]}}